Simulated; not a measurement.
{"formula": "Rh2CoSb", "space_group": "I4/mmm", "property": "shifts of the vibrations at Γ with pressure", "method": {"name": "harmonic modes at Γ, from force constants by displacements in r²SCAN, in cells with 2% less and more volume, with the shape and atoms relaxed, in the same magnetic order", "program": "The DFT code, with our own scripts for the modes and their slopes", "known_error": "In our only test on a metal, Sb, the slope was nearly twice the measured one, while in 14 insulators without moments, half of 62 measured slopes, all under 10 cm⁻¹ per GPa, were met within 0.4."}, "notes": ["A Grüneisen parameter is −d ln ν/d ln V, and a slope is that times the frequency over the bulk modulus, both at zero pressure and 0 K.", "In our tests, two codes' Grüneisen parameters differed by up to 0.15 for lines above 170 cm⁻¹, and mostly by up to 0.4 for those from 90 to 150, and none under 90 was compared. For a line near 90 cm⁻¹ that pressure softens fast, they were −5.9 and −4.4.", "In our tests on 20 non-magnetic metals in r²SCAN, 1.5 times the k-points along each axis changed the highest line's Grüneisen parameter by 3% or less in 18, and by 10 and 14% in the other two.", "The k-points can move a metal's low modes far: in our tests a denser mesh raised one by half in one metal, and made a large imaginary one real in another.", "Wavevectors q are in the reciprocal axes of the conventional cell.", "The values leave out spin–orbit coupling.", "The remaining notes are on the crystal's structure and ground state.", "r²SCAN puts the magnetic metals Cr, Fe and Co too low in energy beside many of their compounds, so one that has been made can seem unstable, most of all where that element is among its competing phases.", "r²SCAN can give a metal moments that are too large, or that the real one lacks, and can choose the wrong order."], "caution": "Some of these results are doubtful; see the notes after them.", "structure": {"cell": {"a": 4.026, "c": 7.189}, "sites": [["Rh", "4d", 0, 0.5, 0.25], ["Co", "2a", 0, 0, 0], ["Sb", "2b", 0, 0, 0.5]], "relaxed_in": "r²SCAN", "starting_structure": "a calculated one from the Materials Cloud three-dimensional crystals database, as copied in the data set Massive Atomic Diversity"}, "values": {"highest_mode_slope_cm-1_per_GPa": 3.0, "highest_mode_gruneisen_parameter": 2.73, "least_gruneisen_parameter_of_modes_from_50_cm-1": 2.2, "modes": [{"frequency_cm-1": 99, "symmetry": "B1g", "allowed_in": "Raman", "gruneisen_parameter": 5.3, "slope_cm-1_per_GPa": 2.6, "kinetic_energy_and_motion": "Rh 100%"}, {"frequency_cm-1": 162, "symmetry": "Eu", "allowed_in": "infrared", "gruneisen_parameter": 2.6, "slope_cm-1_per_GPa": 2.1, "kinetic_energy_and_motion": "Rh 47%, Sb 37%, Co 16%; stretches Rh–Sb"}, {"frequency_cm-1": 185, "symmetry": "Eu", "allowed_in": "infrared", "gruneisen_parameter": 2.37, "slope_cm-1_per_GPa": 2.2, "kinetic_energy_and_motion": "Co 68%, Sb 32%; stretches Co–Sb"}, {"frequency_cm-1": 188, "symmetry": "A2u", "allowed_in": "infrared", "gruneisen_parameter": 2.2, "slope_cm-1_per_GPa": 2.1, "kinetic_energy_and_motion": "Sb 57%, Co 37%; stretches Rh–Sb"}, {"frequency_cm-1": 209, "symmetry": "Eg", "allowed_in": "Raman", "gruneisen_parameter": 2.59, "slope_cm-1_per_GPa": 2.7, "kinetic_energy_and_motion": "Rh 100%"}, {"frequency_cm-1": 224, "symmetry": "A2u", "allowed_in": "infrared", "gruneisen_parameter": 2.73, "slope_cm-1_per_GPa": 3.0, "kinetic_energy_and_motion": "Co 48%, Rh 40%; stretches Rh–Sb"}], "bulk_modulus_GPa": 201, "percent_change_of_axes_for_1_percent_of_volume": {"a": 0.37, "c": 0.25}}, "ground_state": {"method": "r²SCAN", "program": "dft", "energy_above_hull_meV_per_atom": 46, "magnetic_order": "ferromagnetic"}, "notes_on_the_results": {"notes": ["If it's really a metal, free electrons largely hide the infrared lines.", "Its harmonic spectrum, by frozen waves, has a mode of 54i cm⁻¹ at q = (1/2, 1/2, 0), so the crystal may distort at 0 K, and all of this is for the undistorted structure. r²SCAN can invent an imaginary mode in a magnetic metal: in our test it gave a stable ferromagnet (hcp Co) a large one, in two programs."]}, "run_times": {"this_property": ["r²SCAN relaxation in a fixed cell, 7 runs (4 atoms, 3,888 k-points, spin-polarised, 1 step): 7 to 11 s each on 16 vCPUs (AMD EPYC), summing to 64 s.", "r²SCAN finite-difference Γ-point phonons with their ground state, 3 runs (4 atoms, 3,456 k-points, spin-polarised): 3.8 to 4.5 min each on 16 vCPUs (AMD EPYC), summing to 12 min.", "Together these used 3.6 vCPU-hours."]}}